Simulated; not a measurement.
{"formula": "NaBiO3", "space_group": "R-3", "property": "relaxed structure and ground state", "method": {"name": "MS2", "program": "VASP 6.6.1", "in_general": "The crystal is relaxed with density functional theory in VASP, a plane-wave PAW code, using MS2, a meta-GGA functional, with spin. DFT starts from a learned potential's guess (PET-MAD or PET-OMat) where that lies near the starting structure, and from the starting structure too where the guess goes far. A few collinear magnetic orders are tried wherever a moment survives, and the relaxation keeps the starting symmetry unless such an order lowers it. All this is at 0 K, for perfectly ordered crystals, without zero-point energy, spin–orbit coupling, a Hubbard U or long-range dispersion forces. VASP gives the energies, forces and stresses, and our own optimiser moves the atoms and the cell, with the stress corrected for the finite cutoff. In our tests, runs on one structure settled in states up to 0.17 eV per atom apart, and volumes were up to 8% too small."}, "structure": {"cell": {"a": 5.586, "c": 15.923}, "sites": [["Na", "6c", 0, 0, 0.1383], ["Bi", "6c", 0, 0, 0.3433], ["O", "18f", 0.0173, 0.3872, 0.9251]], "relaxed_in": "MS2", "starting_structure": "a measured one from the Crystallography Open Database", "before_relaxation": {"space_group": "R-3", "cell": {"a": 5.567, "c": 15.989}, "sites": [["Na", "6c", 0, 0, 0.1446], ["Bi", "6c", 0, 0, 0.3428], ["O", "18f", 0.0174, 0.3888, 0.9256]]}}, "values": {"volume_Å3_per_atom": 14.34, "density_g_per_cm3": 6.48, "formation_energy_eV_per_atom": -1.214, "band_gap_eV": 1.57, "least_direct_gap_eV": 1.68, "magnetic_order": "none"}, "measured": ["Measured at an unlisted temperature: a = 5.567 Å and c = 15.989 Å (Kumada et al., Materials Research Bulletin 35, 2397, 2000; COD 1526788). The relaxed volume is 0.3% larger. In the measured cell, the relaxed fractional coordinates put every atom within 0.11 Å of its measured place."], "notes_on_the_results": {"notes": ["Relaxed NaBiO₃: space group R-3, 10 atoms in the primitive cell, 14.34 Å³ per atom, 6.48 g/cm³", "Neighbours: Na has 6 O (3 at 2.35 and 3 at 2.54 Å) [NaO₆ octahedron, angles 70 to 103°]. Bi has 6 O (3 at 2.10 and 3 at 2.15 Å) [BiO₆ octahedron, angles 81 to 98°]. O has 2 Bi at 2.10 and 2.15 Å and 2 Na at 2.35 and 2.54 Å. The shortest Bi–Bi distance is 3.24 Å, Na–Bi 3.26 Å and Na–Na 3.35 Å.", "Formation energy: −1.214 eV per atom, from bcc Na (space group Im-3m), rhombohedral Bi (space group R-3m) and O₂ molecules.", "Magnetism: no moments survive from a start with parallel spins.", "Band gap (MS2): 1.57 eV, indirect, from a point near k = (0.53, −0.39, 0.33) to Γ. The least direct gap is 1.68 eV, at Γ. Here k is in the reciprocal axes of the conventional cell."]}, "run_times": {"this_calculation": ["VASP, MS2 single point, 2 runs (10 atoms): 2.3 min (162 k-points) and 3.7 min (50 k-points, spin-polarised, light settings) on 4 vCPUs.", "The learned potential PET-OMat, finite-difference Hessian to precondition DFT's relaxation (10 atoms): 8 s on 4 vCPUs (Intel Xeon).", "VASP, MS2 relaxation (10 atoms, 50 k-points, 3 steps): 2.5 min on 16 vCPUs (AMD EPYC).", "VASP, MS2 single point with band energies (10 atoms, 4×4×4 k-mesh, bands at 149 k-points): 3.6 min on 16 vCPUs (AMD EPYC).", "Together these used 2.1 vCPU-hours."]}}